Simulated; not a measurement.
{"formula": "MgCd2S3", "space_group": "Imm2", "property": "band gap under pressure", "method": {"name": "r²SCAN, from cells of slightly less and more volume with the shape and atoms relaxed, at 0 K", "program": "dft", "known_error": "In our tests of r²SCAN on nine mostly stiff crystals without moments, the gap's dE/d ln V was on average 1.0 eV from the measured one and its dE/dP 7 meV per GPa, though a soft crystal's error per GPa can be many times that."}, "notes": ["The remaining notes are on the crystal's structure and ground state.", "The gap in r²SCAN is typically 20 to 30% too narrow, by our tests."], "values": {"gap_slope_with_pressure_meV_per_GPa": 50.2, "gap_slope_with_log_volume_eV": -3.02, "least_direct_gap_slope_with_log_volume_eV": -3.02, "hydrostatic_bulk_modulus_GPa": 60.2}, "structure": {"cell": {"a": 4.107, "b": 12.308, "c": 5.796}, "sites": [["Mg", "2a", 0, 0, 0], ["Cd", "4d", 0, 0.3347, 0.0031], ["S", "2b", 0, 0.5, 0.2676], ["S", "4d", 0, 0.162, 0.2444]], "relaxed_in": "r²SCAN", "starting_structure": "a calculated one from the Alexandria database"}, "ground_state": {"method": "r²SCAN", "program": "dft", "energy_above_hull_meV_per_atom": 12, "band_gap_eV": 2.24, "magnetic_order": "none"}, "notes_on_the_results": {"notes": ["With 2% less and more volume (steps of 0.02 in ln V), and the shape and atoms relaxed, the pressure changes by +1.25 and −1.15 GPa, which is a bulk modulus of 60.2 GPa. Each 1% of volume changes a by 0.32%, b by 0.33% and c by 0.35%.", "The r²SCAN gap changes by +60 meV when squeezed and by −61 meV when stretched, so dE/d ln V is −3.02 eV and dE/dP is 50.2 meV per GPa.", "The gap stays direct, so the least direct gap has nearly the same slope."]}, "run_times": {"this_property": ["r²SCAN relaxation in a fixed cell, 8 runs (6 atoms, 243 k-points): from 11 s (1 step) to 25 s (4 steps) on 4 vCPUs (AMD EPYC), summing to 2.3 min.", "r²SCAN single point with band energies, 3 runs (6 atoms, 64 k-points): from 10 s (bands at 30 k-points) to 13 s (bands at 63 k-points) on 4 vCPUs (AMD EPYC), summing to 36 s.", "Together these used 12 vCPU-minutes."]}}